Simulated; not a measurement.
{"title": "N in place of C, by its depth in H-covered diamond(111)", "sort": "surface segregation", "process": "epitaxy on diamond from the vapour, or its doping, pretreatment or contamination", "equation": "N (deep) + C (shallow) → N (shallow) + C (deep)", "surface": "H-covered diamond(111): unreconstructed. Each dangling bond bears H.", "series": [{"series": "surface segregation, as the dopant changes (crystal: diamond; face: (111); cover: H)", "what_changes": "the dopant", "here": "N"}, {"series": "surface segregation, as the face changes (dopant: N; crystal: diamond; cover: H)", "what_changes": "the face", "here": "(111)"}, {"series": "surface segregation, as the crystal changes (dopant: N; face: (111); cover: H)", "what_changes": "the crystal", "here": "diamond"}], "method": {"slab": "The slab has 12 atomic layers, and was built at the bulk's r²SCAN+rVV10 lattice constants. Its lowest two layers are held, as is the underside's ending of H. The top's reconstruction and cover were chosen, and weren't tested against others. The dopant was relaxed from the lattice's sites, and from those with four neighbours in the lattice also with one bond stretched. No other form, such as an interstitial, was searched for. For this record DFT relaxed all but the 48 held atoms of the slab's 224 (C₁₉₁H₃₂N), in a periodic cell of 10.06 by 10.06 Å at 120° (0.88 nm²) that is 25 Å high. Any DFT that went into making the slab beforehand, as for its lattice constants, was done in our DFT code, another plane-wave PAW code.", "dft": "Plane-wave PAW DFT in VASP 6.6.1, with a cutoff of 500 eV, a 2×2 mesh of k-points shifted from Γ by 0.5 and 0.5 of a step, Gaussian smearing of 0.02 eV and a dipole correction. Each gas is one molecule in a box, at the same cutoff. The PAW datasets are VASP's C_GW_new, H_GW and N_GW_new, whose projectors are applied in real space on slabs. Structures were converged on r²SCAN+rVV10's own forces, to 0.03 eV/Å unless a doubt says otherwise, by our optimiser, in which a learned potential only chooses the next point. Each energy is then a single point from a fresh start, with its total moment held at a whole number. Where a closed shell on a slab had orbitals that polarise easily, or a narrow gap, a start with opposed moments was tried too, and a triplet if that won, if the gap was narrow or, in r²SCAN+rVV10, if one atom had filled and empty levels close together. A molecule with a small gap was tried at other total moments. Other methods began from r²SCAN+rVV10's moments, and on a slab kept an open shell's total. The lowest state is given, and that search can miss a lower one. The values in HSE06-D3(BJ), rev-vdW-DF2 and RPBE are such single points on r²SCAN+rVV10's structures, and not those methods' own minima or saddles. RPBE has no dispersion term, so can put a state that dispersion binds, as it does a large adsorbed molecule, far too high. Short launches in RPBE start each run, seed its spins, and print the charges of r²SCAN+rVV10's orbitals, which they then hold still. Their energies and forces, of which VASP can warn, aren't used.", "search": "Each slab was relaxed by DFT from the built lattice, with no search for rebuilt forms, so a lower form may exist."}, "known_errors": ["This sort of step missed our check against measurements. Against 6 measured segregation enthalpies on Si(001) and Ge(001), r²SCAN+rVV10 was off by 0.29 eV on average (53% of their mean size), and too low in 4. On the same structures the error was 0.30 eV (53%) in HSE06-D3(BJ), 0.26 eV (47%) in rev-vdW-DF2, 0.28 eV (51%) in RPBE. Of 9 differences over 0.3 eV between those cases, r²SCAN+rVV10 had the right sign in 8, and was off by 0.39 eV (72%) on average. The references are all one laboratory's, from growth that may not have reached equilibrium, and no compound was checked. These checks, and any counts of repeated searches, are from calculations in our DFT code, another code. On our DFT code's structures for 81 cases, VASP's barriers and energies differed from that code's by a mean 0.016 eV in r²SCAN+rVV10 (1.4% of their mean size), by 0.009 eV or less in HSE06-D3(BJ) and RPBE (under 1%), and by 0.031 eV in rev-vdW-DF2 (3%). In the 38 quickest of 64 cases that were repeated whole, r²SCAN+rVV10's values differed by a median 0.013 eV (1%). But three of those searches ended with another path or site, and had values up to fourfold, or 1.5 eV, apart.", "In our DFT code, a finer k-mesh moved barriers and reaction energies by under 0.01 eV on average (under 1%), and by 0.17 eV at most.", "Segregation energies can depend more on the k-mesh than that average, where the dopant gives a carrier. A dopant can also give its carrier to the surface's own states, and its energy then needn't have levelled off by the deep reference's layer. Those tests were in our DFT code.", "Energies are electronic ones, extrapolated to no smearing, with no zero-point, thermal or entropy terms and no spin–orbit coupling. They hold for this slab and coverage, and the slab's size wasn't varied for this case."], "doubts": ["Some of these results are doubtful; see the notes after them."], "values": [{"quantity": "segregation energy to the top atomic layer"}, {"quantity": "segregation energy to the second atomic layer"}, {"quantity": "segregation energy to the third atomic layer"}, {"quantity": "segregation energy to the fourth atomic layer"}, {"quantity": "segregation energy to the top atomic layer, with that site's H gone to the gas as ½ H₂"}], "notes": ["HSE06-D3(BJ) gave no energy for the state “N in the top atomic layer” and the state “N in the fourth atomic layer”. Its calculation crashed, or ran out of time or memory.", "HSE06-D3(BJ)'s values, and any that build on them, are less sure for the state “N in the eighth atomic layer”, where r²SCAN+rVV10's gap is under 0.3 eV, since exact exchange on so few k-points can open a false gap.", "HSE06-D3(BJ)'s exact exchange is on VASP's coarser grid (PRECFOCK = Fast). "], "states": {"about": "All of these are r²SCAN+rVV10's, unless a key names another method. An atom's number is its place in the cell, and a bonded neighbour is any atom within about 1.3 times the sum of the covalent radii, which at a saddle can be a mere contact. An atom's moment is that within its Voronoi cell. A slab's gap and edges are those of the whole thin slab at its k-points, surface states and underside included, so they aren't the material's own. Those points omit Γ, so they can overstate even the slab's gap, and serve only to compare states. Where a molecule has no bound empty level, its LUMO is a state of its box. The dipole is the whole cell's, and is positive where its positive end is on top. Bader's charges are from VASP's smooth valence density, in basins that critic2 found, and in tests lay up to 0.23 e from those of our DFT code (about 6% of Si's, and 10% of H's). ", "each": [{"state": "N in the top atomic layer", "formula": "C₁₉₁H₃₂N", "forms_relaxed_by_dft": 1, "bonded_neighbours_Å": {"N6": "H223 1.08, C18 1.54, C22 1.54, C23 1.54"}, "bader_charges_e": {"N6": -1.03}, "moments_muB": {"cell": 1.0, "H223": 0.25}, "gap_eV": {"r²SCAN+rVV10": 0.0}, "dipole_e_Å": -0.51, "positions_Å": "N6 2.52 2.90 17.81; C18 2.52 1.44 17.34; C22 1.25 3.64 17.34; C23 3.79 3.64 17.34; H223 2.52 2.90 18.89"}, {"state": "N in the second atomic layer", "formula": "C₁₉₁H₃₂N", "forms_relaxed_by_dft": 3, "bonded_neighbours_Å": {"N18": "C2 1.47, C6 1.47, C1 1.47"}, "bader_charges_e": {"N18": -1.1}, "moments_muB": {"cell": 1.0, "C34": 0.62, "N18": 0.17}, "gap_eV": {"r²SCAN+rVV10": 1.38, "HSE06-D3(BJ)": 1.63}, "band_edges_from_the_vacuum_eV": {"r²SCAN+rVV10": {"highest_filled": -1.96, "lowest_empty": -0.58}, "HSE06-D3(BJ)": {"highest_filled": -2.32, "lowest_empty": -0.69}}, "dipole_e_Å": -0.03, "positions_Å": "C1 1.25 0.72 17.97; C2 3.78 0.72 17.97; C6 2.51 2.91 17.97; N18 2.51 1.45 17.80"}, {"state": "N in the third atomic layer", "formula": "C₁₉₁H₃₂N", "forms_relaxed_by_dft": 2, "bonded_neighbours_Å": {"N34": "C55 1.48, C50 1.48, C54 1.48"}, "bader_charges_e": {"N34": -1.04}, "moments_muB": {"cell": 1.0, "C18": 0.66, "N34": 0.12}, "gap_eV": {"r²SCAN+rVV10": 1.65, "HSE06-D3(BJ)": 1.9}, "band_edges_from_the_vacuum_eV": {"r²SCAN+rVV10": {"highest_filled": -2.47, "lowest_empty": -0.82}, "HSE06-D3(BJ)": {"highest_filled": -2.83, "lowest_empty": -0.94}}, "dipole_e_Å": -0.18, "positions_Å": "N34 2.52 1.45 15.67; C50 2.52 0.03 15.28; C54 1.29 2.17 15.28; C55 3.76 2.17 15.28"}, {"state": "N in the fourth atomic layer", "formula": "C₁₉₁H₃₂N", "forms_relaxed_by_dft": 3, "bonded_neighbours_Å": {"N54": "C70 1.55, C34 1.56, C38 1.56, C33 1.56"}, "bader_charges_e": {"N54": -0.91}, "moments_muB": {"cell": 1.0}, "gap_eV": {"r²SCAN+rVV10": 0.0}, "dipole_e_Å": -0.15, "positions_Å": "C33 -0.02 1.44 15.82; C34 2.53 1.44 15.82; C38 1.26 3.65 15.82; N54 1.26 2.18 15.30; C70 1.26 2.18 13.75"}, {"state": "N in the eighth atomic layer", "formula": "C₁₉₁H₃₂N", "forms_relaxed_by_dft": 3, "bonded_neighbours_Å": {"N114": "C102 1.56, C98 1.56, C97 1.56, C130 1.56"}, "bader_charges_e": {"N114": -0.9}, "moments_muB": {"cell": 1.0}, "gap_eV": {"r²SCAN+rVV10": 0.0, "HSE06-D3(BJ)": 0.0}, "dipole_e_Å": 0.05, "positions_Å": "C97 1.24 0.72 11.71; C98 3.79 0.72 11.71; C102 2.51 2.92 11.71; N114 2.51 1.45 11.19; C130 2.51 1.45 9.63"}, {"state": "N in the top atomic layer, without that site's H", "formula": "C₁₉₁H₃₁N", "forms_relaxed_by_dft": 1, "bonded_neighbours_Å": {"N6": "C23 1.50, C22 1.50, C18 1.50"}, "bader_charges_e": {"N6": -1.0}, "gap_eV": {"r²SCAN+rVV10": 3.19, "HSE06-D3(BJ)": 3.47}, "band_edges_from_the_vacuum_eV": {"r²SCAN+rVV10": {"highest_filled": -3.91, "lowest_empty": -0.72}, "HSE06-D3(BJ)": {"highest_filled": -4.32, "lowest_empty": -0.85}}, "dipole_e_Å": -0.15, "positions_Å": "N6 2.51 2.90 17.83; C18 2.51 1.48 17.35; C22 1.28 3.62 17.35; C23 3.74 3.62 17.35"}, {"state": "H₂ in the gas", "formula": "H₂", "bonded_neighbours_Å": {"H1": "H2 0.74"}, "bader_charges_e": {"H1": 0.0}, "homo_lumo_gap_eV": {"r²SCAN+rVV10": 10.86, "HSE06-D3(BJ)": 11.46}}]}, "notes_on_the_results": {"doubts": ["In the deep reference the dopant's carrier is spread out, while with the dopant in some shallower sites it's trapped on one other atom. Those values include that trapping, which a hybrid tends to favour.", "In at least one state a carrier lies partly on the slab's held underside, so the energies may differ from a thick crystal's.", "The slab is bonded otherwise in the state “N in the second atomic layer” than in “N in the eighth atomic layer” (N18–C34 parted), so the energy between them includes that rebuilding.", "The slab is bonded otherwise in the state “N in the third atomic layer” than in “N in the eighth atomic layer” (C18–N34 parted), so the energy between them includes that rebuilding.", "In the state “N in the top atomic layer”, the state “N in the fourth atomic layer” and the state “N in the eighth atomic layer” the slab has no gap over its k-points, as where a carrier spreads through it, so its total moment is only the one that was imposed. "]}, "run_times": ["r²SCAN+rVV10 relaxation in VASP, with the learned potential PET-MAD choosing the steps, 13 runs (223 to 224 atoms): 823 to 14,834 s each on 32 vCPUs (AMD EPYC, Intel Xeon).", "r²SCAN+rVV10 single point in VASP, after a rough start in RPBE, 13 runs (223 to 224 atoms): 610 to 3,256 s each on 32 vCPUs (AMD EPYC, Intel Xeon).", "r²SCAN+rVV10 relaxation of a molecule in VASP, with the learned potential PET-MAD choosing the steps (2 atoms): 67 s on 8 vCPUs (AMD EPYC).", "r²SCAN+rVV10 single point of a molecule in VASP, after a rough start in RPBE (2 atoms): 107 s on 8 vCPUs (Intel Xeon).", "rev-vdW-DF2 single point in VASP, after a rough start in RPBE, 6 runs (223 to 224 atoms): 407 to 3,787 s each on 32 vCPUs (AMD EPYC, Intel Xeon).", "RPBE single point in VASP, after a rough start in RPBE, 6 runs (223 to 224 atoms): 375 to 1,875 s each on 32 vCPUs (AMD EPYC, Intel Xeon).", "a single point in VASP, with no result as it passed its time limit, 4 runs: 54,004 s each on 32 vCPUs (AMD EPYC, Intel Xeon).", "HSE06-D3(BJ) single point in VASP, after a rough start in RPBE, 4 runs (223 to 224 atoms): 4,203 to 27,168 s each on 32 vCPUs (AMD EPYC).", "rev-vdW-DF2 single point of a molecule in VASP, after a rough start in RPBE (2 atoms): 34 s on 8 vCPUs (AMD EPYC).", "RPBE single point of a molecule in VASP, after a rough start in RPBE (2 atoms): 19 s on 8 vCPUs (AMD EPYC).", "HSE06-D3(BJ) single point of a molecule in VASP, after a rough start in RPBE (2 atoms): 26 s on 8 vCPUs (AMD EPYC)."]}